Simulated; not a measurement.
{"material": "SrZrO₃/LaGa₀.₅In₀.₅O₃ on LaGa₀.₅In₀.₅O₃(001)", "family": "junctions of perovskite oxides", "design": {"substrate": "LaGa0.5In0.5O3", "face": "001", "first": "SrZrO3", "second": "LaGa0.5In0.5O3"}, "junction": "SrZrO₃/LaGa₀.₅In₀.₅O₃ on LaGa₀.₅In₀.₅O₃(001)", "structure": "perovskite", "substrate": "LaGa₀.₅In₀.₅O₃", "face": "(001)", "method": {"program": "dft", "version": "0.2.0 for most permittivities and relaxations of superlattices", "settings": "PAW at 520 eV. Each layer is relaxed in r²SCAN as a strained bulk crystal. Its band edges are those of a dielectric-dependent hybrid, which is PBE0 with its share of exact exchange set once to the inverse of the layer's electronic permittivity in r²SCAN. r²SCAN adds the shifts from a finer k-mesh and from spin–orbit coupling. The potentials at the atoms of an r²SCAN superlattice line up the two layers, whose middles are held while the interfaces relax, and the barriers are the mean of its two interfaces'."}, "check_against_measurements": {"summary": "The barrier for holes was compared with five measured junctions (Schafranek et al., 2011; Treske et al., 2015; Baniecki et al., 2017; Kim et al., 2019; Hoffmann et al., 2026), which are too few for a verdict. Two of the five are photoemission values that their authors think 0.3 and 0.4 eV too small, and two more junctions were left out since laboratories disagree. Its mean error was 0.58 eV in a value, more than the measured values' mean size of 0.34 eV, and 0.43 eV in a change between two junctions, which beats predicting no change (0.73 eV) only through one of the five. Two barriers calculated as 1.1 eV were measured as 0.16 and 0.30 eV, and one calculated as −0.54 eV as 0.15 eV. HSE06, which hadn't been chosen beforehand, did better on the same five, with 0.37 eV in a value and 0.16 eV in a change. The barrier for electrons did worse than predicting no change, with a mean error of 1.2 eV on six junctions, whose values were derived from valence offsets and gaps, or from tunnelling fits that their authors call underestimates (Kim et al., 2017 and 2019; Cho et al., 2021). Alloys and the gaps are unchecked.", "properties": {"barrier for holes": {"bar": "missed, with too few cases, an error in a change of 0.43 eV, against a bar of 0.35 and 0.73 for predicting no change, and an error in a value of 0.58 eV, against a bar of 0.17", "least_change_taken_as_resolved": "0.75 eV"}}, "failed": {"barrier for electrons": "an error in a change of 0.83 eV, against a bar of 0.13 and 0.27 for predicting no change"}}, "warnings": "An alloy is one small ordered cell, the interfaces are undoped, and the atoms don't vibrate. Whether a layer could be grown, or would relax its strain, separate or take another structure, is untested. Each bulk layer keeps a centre of inversion, so a ferroelectric is calculated unpolarised. The superlattice's free planes can polarise. In five junctions with a titanate, barring their moves in the plane changed the r²SCAN line-up by up to 0.05 eV. Relaxed in the DFT code's r²SCAN, eleven alloys' lattice constants lay from 0.1% below to 0.8% above the interpolated ones, so an alloy's strains can be out by that much. Two B cations in equal amounts are in rock-salt order, whose gap may be far from a random alloy's. The layers share an AO plane at one interface and a BO₂ plane at the other, and the barriers are the mean of the two. Those planes leave no charge even where the cations' valences differ, so any electron gas is left out.", "definitions": "The barrier for electrons is the second layer's conduction edge less the first's, and that for holes is the first's valence edge less the second's. Of the four methods, the last is the result, and the only one that the check against measurements speaks of. The substrate only sets the lattice in the plane. Strain is positive under tension, against a lattice that in an alloy is interpolated linearly between calculated ones.", "barriers_from_the_first_layer_into_the_second_eV": {"r²SCAN": {"electrons": 0.16, "holes": -0.39}, "HSE06": {"electrons": 0.082, "holes": -0.478}, "dielectric-dependent hybrid": {"electrons": -0.003, "holes": -0.567}, "that hybrid with spin–orbit coupling": {"electrons": 0.009, "holes": -0.559}}, "calculated_alignment": "between straddling and staggered, as one barrier is under 0.1 eV", "layers": [{"material": "SrZrO₃", "is_an_ordered_model_of_an_alloy": false, "strains_along_the_cell_vectors_in_the_plane_percent": [-2.37, -2.37], "principal_strains_in_the_plane_percent": [-2.37, -2.37], "strain_along_the_growth_percent": 1.8, "mean_bonds_A": {"Zr–O": 2.085}, "mean_B_O_B_angles_degrees": {"in the plane": 152.5, "across the plane": 160.3}, "electronic_permittivity_r2scan": 4.26, "share_of_exact_exchange": 0.235, "orbitals_of_the_edges_r2scan": {"valence": {"O 2p": 0.978, "Zr 4p": 0.005, "Sr 5s": 0.008}, "conduction": {"O 2p": 0.026, "Zr 4d": 0.974}}, "gap_eV": {"r²SCAN": 4.23, "HSE06": 5.283, "dielectric-dependent hybrid": 5.891, "that hybrid with spin–orbit coupling": 5.87}, "structure_before_relaxing_A": {"symbols": ["O", "O", "O", "O", "O", "O", "O", "O", "O", "O", "O", "O", "Zr", "Zr", "Zr", "Zr", "Sr", "Sr", "Sr", "Sr"], "cell": [[5.674, 0.0, 0.0], [0.0, 5.674, 0.0], [0.0, 0.0, 8.339377]], "positions": [[1.27665, 1.56035, -0.208469], [4.11365, 1.27665, 0.208469], [1.56035, 4.39735, -0.208469], [4.39735, 4.11365, 0.208469], [0.28372, 0.0, 2.084844], [2.55328, 2.837, 2.084844], [1.27665, 1.56035, 4.378158], [4.11365, 1.27665, 3.961219], [1.56035, 4.39735, 4.378158], [4.39735, 4.11365, 3.961219], [-0.28372, 0.0, 6.254532], [3.12072, 2.837, 6.254532], [0.0, 0.0, 0.0], [2.837, 2.837, 0.0], [0.0, 0.0, 4.169688], [2.837, 2.837, 4.169688], [2.837, 0.0, 2.084844], [0.0, 2.837, 2.084844], [2.837, 0.0, 6.254532], [0.0, 2.837, 6.254532]]}, "structure_after_relaxing_A": {"symbols": ["O", "O", "O", "O", "O", "O", "O", "O", "O", "O", "O", "O", "Zr", "Zr", "Zr", "Zr", "Sr", "Sr", "Sr", "Sr"], "cell": [[5.674, 0.0, 0.0], [0.0, 5.674, 0.0], [0.0, 0.0, 8.368004]], "positions": [[1.132265, 1.704772, 8.091409], [3.969265, 1.132228, 0.276595], [1.704735, 4.541772, 8.091409], [4.541735, 3.969228, 0.276595], [0.353635, 0.086484, 2.092001], [2.483365, 2.923484, 2.092001], [1.132265, 1.704772, 4.460597], [3.969265, 1.132228, 3.907407], [1.704735, 4.541772, 4.460597], [4.541735, 3.969228, 3.907407], [5.320365, -0.086484, 6.276003], [3.190635, 2.750516, 6.276003], [0.0, 0.0, 0.0], [2.837, 2.837, 0.0], [0.0, 0.0, 4.184002], [2.837, 2.837, 4.184002], [2.857212, -0.162953, 2.092001], [-0.020212, 2.674047, 2.092001], [2.816788, 0.162953, 6.276003], [0.020212, 2.999953, 6.276003]]}}, {"material": "LaGa₀.₅In₀.₅O₃", "is_an_ordered_model_of_an_alloy": true, "strains_along_the_cell_vectors_in_the_plane_percent": [0.0, 0.0], "principal_strains_in_the_plane_percent": [0.0, 0.0], "strain_along_the_growth_percent": 0.21, "mean_bonds_A": {"In–O": 2.155, "Ga–O": 1.998}, "mean_B_O_B_angles_degrees": {"in the plane": 150.8, "across the plane": 149.7}, "electronic_permittivity_r2scan": 4.56, "share_of_exact_exchange": 0.219, "orbitals_of_the_edges_r2scan": {"valence": {"O 2p": 0.945, "In 4d": 0.028, "Ga 3d": 0.016, "La 4f": 0.008}, "conduction": {"O 2s": 0.255, "O 2p": 0.148, "In 5s": 0.24, "Ga 4s": 0.156, "La 5s": 0.02, "La 6s": 0.161, "La 5d": 0.005, "La 4f": 0.014}}, "gap_eV": {"r²SCAN": 4.0, "HSE06": 4.887, "dielectric-dependent hybrid": 5.321, "that hybrid with spin–orbit coupling": 5.32}, "structure_before_relaxing_A": {"symbols": ["O", "O", "O", "O", "O", "O", "O", "O", "O", "O", "O", "O", "In", "Ga", "Ga", "In", "La", "La", "La", "La"], "cell": [[5.674, 0.0, 0.0], [0.0, 5.674, 0.0], [0.0, 0.0, 8.024]], "positions": [[1.27665, 1.56035, -0.200606], [4.11365, 1.27665, 0.200606], [1.56035, 4.39735, -0.200606], [4.39735, 4.11365, 0.200606], [0.283691, 0.0, 2.006], [2.553309, 2.837, 2.006], [1.27665, 1.56035, 4.212606], [4.11365, 1.27665, 3.811394], [1.56035, 4.39735, 4.212606], [4.39735, 4.11365, 3.811394], [-0.283691, 0.0, 6.018], [3.120691, 2.837, 6.018], [0.0, 0.0, 0.0], [2.837, 2.837, 0.0], [0.0, 0.0, 4.012], [2.837, 2.837, 4.012], [2.837, 0.0, 2.006], [0.0, 2.837, 2.006], [2.837, 0.0, 6.018], [0.0, 2.837, 6.018]]}, "structure_after_relaxing_A": {"symbols": ["O", "O", "O", "O", "O", "O", "O", "O", "O", "O", "O", "O", "In", "Ga", "Ga", "In", "La", "La", "La", "La"], "cell": [[5.674, 0.0, 0.0], [0.0, 5.674, 0.0], [-0.061555, 0.0, 8.040826]], "positions": [[1.18692, 1.707586, 7.647582], [3.95106, 1.229439, 0.40573], [1.661385, 4.444561, 7.635096], [4.425525, 3.966414, 0.393243], [0.508247, 0.146458, 2.09263], [2.297975, 2.983458, 1.927783], [1.083283, 1.607561, 4.426143], [4.054698, 1.129414, 3.627169], [1.557747, 4.544586, 4.413656], [4.529162, 4.066439, 3.614683], [5.104198, -0.146458, 5.948196], [3.31447, 2.690542, 6.113043], [0.0, -0.0, -0.0], [2.837, 2.837, -0.0], [-0.030777, -0.0, 4.020413], [2.806223, 2.837, 4.020413], [2.878178, -0.225631, 2.001483], [-0.071955, 2.611369, 2.01893], [2.734267, 0.225631, 6.039343], [0.0104, 3.062631, 6.021896]]}}], "superlattice": {"thicknesses_A": {"LaGa₀.₅In₀.₅O₃": 22.1, "SrZrO₃": 27.2}, "atoms_held": [1, 3, 6, 8, 11, 14, 17, 20, 23, 26, 29, 31, 34, 36, 39, 42, 45, 48, 51, 53, 56, 59, 63, 66, 70, 73, 76, 79, 82, 85, 89, 92, 95, 98, 102, 105, 108, 111, 115, 118], "structure_before_relaxing_A": {"symbols": ["O", "O", "O", "O", "O", "O", "O", "O", "O", "O", "O", "O", "O", "O", "O", "O", "O", "O", "O", "O", "O", "O", "O", "O", "O", "O", "O", "O", "O", "O", "O", "O", "O", "In", "In", "In", "Ga", "Ga", "Ga", "Ga", "Ga", "In", "In", "In", "La", "La", "La", "La", "La", "La", "La", "La", "La", "La", "La", "O", "O", "O", "O", "O", "O", "O", "O", "O", "O", "O", "O", "O", "O", "O", "O", "O", "O", "O", "O", "O", "O", "O", "O", "O", "O", "O", "O", "O", "O", "O", "O", "O", "O", "O", "O", "O", "O", "O", "Zr", "Zr", "Zr", "Zr", "Zr", "Zr", "Zr", "Zr", "Zr", "Zr", "Zr", "Zr", "Zr", "Sr", "Sr", "Sr", "Sr", "Sr", "Sr", "Sr", "Sr", "Sr", "Sr", "Sr", "Sr", "Sr"], "cell": [[5.674, 0.0, 0.0], [0.0, 5.674, 0.0], [-0.169276, 0.0, 49.308284]], "positions": [[1.079199, 1.707586, 48.915041], [1.18692, 1.707586, 7.647582], [1.125365, 1.707586, 15.688408], [3.889505, 1.229439, 8.446556], [3.82795, 1.229439, 16.487382], [1.553664, 4.444561, 48.902555], [1.661385, 4.444561, 7.635096], [1.59983, 4.444561, 15.675922], [4.36397, 3.966414, 8.434069], [4.302415, 3.966414, 16.474895], [0.508247, 0.146458, 2.09263], [0.446692, 0.146458, 10.133456], [0.385137, 0.146458, 18.174282], [2.297975, 2.983458, 1.927783], [2.23642, 2.983458, 9.968609], [2.174865, 2.983458, 18.009435], [1.083283, 1.607561, 4.426143], [1.021728, 1.607561, 12.466969], [0.960173, 1.607561, 20.507795], [4.054698, 1.129414, 3.627169], [3.993143, 1.129414, 11.667995], [3.931588, 1.129414, 19.708821], [1.557747, 4.544586, 4.413656], [1.496192, 4.544586, 12.454482], [1.434637, 4.544586, 20.495308], [4.529162, 4.066439, 3.614683], [4.467607, 4.066439, 11.655509], [4.406052, 4.066439, 19.696335], [5.104198, 5.527542, 5.948196], [5.042643, 5.527542, 13.989022], [3.31447, 2.690542, 6.113043], [3.252915, 2.690542, 14.153869], [3.19136, 2.690542, 22.194695], [-0.0, 0.0, 0.0], [5.612445, 0.0, 8.040826], [5.55089, 0.0, 16.081652], [2.775445, 2.837, 8.040826], [2.71389, 2.837, 16.081652], [5.643223, 0.0, 4.020413], [5.581668, 0.0, 12.061239], [5.520113, 0.0, 20.102065], [2.806223, 2.837, 4.020413], [2.744668, 2.837, 12.061239], [2.683113, 2.837, 20.102065], [2.878178, 5.448369, 2.001483], [2.816623, 5.448369, 10.042309], [2.755068, 5.448369, 18.083135], [5.602045, 2.611369, 2.01893], [5.54049, 2.611369, 10.059756], [5.478935, 2.611369, 18.100582], [2.734267, 0.225631, 6.039343], [2.672712, 0.225631, 14.080169], [0.0104, 3.062631, 6.021896], [5.622845, 3.062631, 14.062722], [5.56129, 3.062631, 22.103548], [0.962989, 1.704772, 23.927677], [0.962989, 1.704772, 32.295682], [0.962989, 1.704772, 40.663686], [3.799989, 1.132228, 24.480867], [3.799989, 1.132228, 32.848872], [3.799989, 1.132228, 41.216875], [3.969265, 1.132228, 0.276595], [1.535459, 4.541772, 23.927677], [1.535459, 4.541772, 32.295682], [1.535459, 4.541772, 40.663686], [4.372459, 3.969228, 24.480867], [4.372459, 3.969228, 32.848872], [4.372459, 3.969228, 41.216875], [4.541735, 3.969228, 0.276595], [0.184359, 0.086484, 26.296273], [0.184359, 0.086484, 34.664277], [0.184359, 0.086484, 43.032281], [2.314089, 2.923484, 26.296273], [2.314089, 2.923484, 34.664277], [2.314089, 2.923484, 43.032281], [0.962989, 1.704772, 28.664869], [0.962989, 1.704772, 37.032874], [0.962989, 1.704772, 45.400878], [3.799989, 1.132228, 28.11168], [3.799989, 1.132228, 36.479684], [3.799989, 1.132228, 44.847688], [1.535459, 4.541772, 28.664869], [1.535459, 4.541772, 37.032874], [1.535459, 4.541772, 45.400878], [4.372459, 3.969228, 28.11168], [4.372459, 3.969228, 36.479684], [4.372459, 3.969228, 44.847688], [5.151089, 5.587516, 22.112271], [5.151089, 5.587516, 30.480275], [5.151089, 5.587516, 38.84828], [5.151089, 5.587516, 47.216284], [3.021359, 2.750516, 30.480275], [3.021359, 2.750516, 38.84828], [3.021359, 2.750516, 47.216284], [5.504724, 0.0, 24.204272], [5.504724, 0.0, 32.572276], [5.504724, 0.0, 40.94028], [2.667724, 2.837, 24.204272], [2.667724, 2.837, 32.572276], [2.667724, 2.837, 40.94028], [2.837, 2.837, -0.0], [5.504724, 0.0, 28.388274], [5.504724, 0.0, 36.756278], [5.504724, 0.0, 45.124282], [2.667724, 2.837, 28.388274], [2.667724, 2.837, 36.756278], [2.667724, 2.837, 45.124282], [2.687936, 5.511047, 26.296273], [2.687936, 5.511047, 34.664277], [2.687936, 5.511047, 43.032281], [5.484512, 2.674047, 26.296273], [5.484512, 2.674047, 34.664277], [5.484512, 2.674047, 43.032281], [2.647512, 0.162953, 22.112271], [2.647512, 0.162953, 30.480275], [2.647512, 0.162953, 38.84828], [2.647512, 0.162953, 47.216284], [5.524936, 2.999953, 30.480275], [5.524936, 2.999953, 38.84828], [-0.149064, 2.999953, 47.216284]]}, "structure_after_relaxing_A": {"symbols": ["O", "O", "O", "O", "O", "O", "O", "O", "O", "O", "O", "O", "O", "O", "O", "O", "O", "O", "O", "O", "O", "O", "O", "O", "O", "O", "O", "O", "O", "O", "O", "O", "O", "In", "In", "In", "Ga", "Ga", "Ga", "Ga", "Ga", "In", "In", "In", "La", "La", "La", "La", "La", "La", "La", "La", "La", "La", "La", "O", "O", "O", "O", "O", "O", "O", "O", "O", "O", "O", "O", "O", "O", "O", "O", "O", "O", "O", "O", "O", "O", "O", "O", "O", "O", "O", "O", "O", "O", "O", "O", "O", "O", "O", "O", "O", "O", "O", "Zr", "Zr", "Zr", "Zr", "Zr", "Zr", "Zr", "Zr", "Zr", "Zr", "Zr", "Zr", "Zr", "Sr", "Sr", "Sr", "Sr", "Sr", "Sr", "Sr", "Sr", "Sr", "Sr", "Sr", "Sr", "Sr"], "cell": [[5.674, 0.0, 0.0], [0.0, 5.674, 0.0], [-0.169276, 0.0, 49.308284]], "positions": [[0.934447, 1.770685, 48.993788], [1.18692, 1.707586, 7.647582], [1.121808, 1.707458, 15.68269], [3.889505, 1.229439, 8.446556], [3.82209, 1.220087, 16.488167], [1.613039, 4.585323, 48.986195], [1.661385, 4.444561, 7.635096], [1.601463, 4.443812, 15.674856], [4.36397, 3.966414, 8.434069], [4.30328, 3.961081, 16.481254], [0.512835, 0.153918, 2.113223], [0.446692, 0.146458, 10.133456], [0.378466, 0.139122, 18.165645], [2.309472, 2.982273, 1.986257], [2.23642, 2.983458, 9.968609], [2.18101, 2.969018, 17.99711], [1.091785, 1.610566, 4.443658], [1.021728, 1.607561, 12.466969], [0.928225, 1.609458, 20.466248], [4.060541, 1.143187, 3.651985], [3.993143, 1.129414, 11.667995], [3.941202, 1.120882, 19.722975], [1.564982, 4.551953, 4.434796], [1.496192, 4.544586, 12.454482], [1.36372, 4.467794, 20.45062], [4.530266, 4.07154, 3.634406], [4.467607, 4.066439, 11.655509], [4.378411, 4.066484, 19.744119], [5.105285, 5.529526, 5.954934], [5.042643, 5.527542, 13.989022], [3.321946, 2.692948, 6.133842], [3.252915, 2.690542, 14.153869], [3.160021, 2.745494, 22.192317], [-0.003778, -0.009164, -0.058292], [5.612445, 0.0, 8.040826], [5.548958, -0.001356, 16.080907], [2.775445, 2.837, 8.040826], [2.714566, 2.831988, 16.079775], [5.648897, -0.001566, 4.029292], [5.581668, 0.0, 12.061239], [5.528685, -0.004782, 20.109445], [2.814375, 2.847801, 4.064166], [2.744668, 2.837, 12.061239], [2.665704, 2.80515, 20.088057], [2.864539, 5.46642, 2.052547], [2.816623, 5.448369, 10.042309], [2.749398, 5.438818, 18.087957], [5.61286, 2.582514, 2.05147], [5.54049, 2.611369, 10.059756], [5.480926, 2.611747, 18.109302], [2.739274, 0.228719, 6.057238], [2.672712, 0.225631, 14.080169], [0.014304, 3.066322, 6.033556], [5.622845, 3.062631, 14.062722], [5.546147, 3.070889, 22.013552], [0.932216, 1.748836, 23.84294], [0.962989, 1.704772, 32.295682], [0.96453, 1.698622, 40.642597], [3.795668, 1.14462, 24.545481], [3.799989, 1.132228, 32.848872], [3.802025, 1.136004, 41.207972], [3.96338, 1.18913, 0.431435], [1.502329, 4.524779, 23.87755], [1.535459, 4.541772, 32.295682], [1.529266, 4.535153, 40.643029], [4.365849, 3.986961, 24.50769], [4.372459, 3.969228, 32.848872], [4.362246, 3.972258, 41.209974], [4.494814, 3.968891, 0.412545], [0.214832, 0.108616, 26.289357], [0.184359, 0.086484, 34.664277], [0.199733, 0.08948, 43.007659], [2.289214, 2.932604, 26.30103], [2.314089, 2.923484, 34.664277], [2.286741, 2.922404, 43.006806], [0.965391, 1.709746, 28.674622], [0.962989, 1.704772, 37.032874], [0.975958, 1.689118, 45.394253], [3.810647, 1.14882, 28.104709], [3.799989, 1.132228, 36.479684], [3.804652, 1.145666, 44.776463], [1.534128, 4.545791, 28.672648], [1.535459, 4.541772, 37.032874], [1.517042, 4.520511, 45.382464], [4.360413, 3.988342, 28.095135], [4.372459, 3.969228, 36.479684], [4.351342, 3.976248, 44.779488], [5.104089, 5.543556, 22.134881], [5.150413, 5.588326, 30.476698], [5.151089, 5.587516, 38.84828], [5.081444, 5.558913, 47.135683], [3.025402, 2.753732, 30.479412], [3.021359, 2.750516, 38.84828], [3.065308, 2.728593, 47.175903], [5.489945, 0.02351, 24.182248], [5.504724, 0.0, 32.572276], [5.505307, -0.003087, 40.935677], [2.675906, 2.843062, 24.220549], [2.667724, 2.837, 32.572276], [2.662698, 2.833791, 40.925434], [2.807472, 2.843066, -0.097375], [5.51084, 0.005773, 28.381177], [5.504724, 0.0, 36.756278], [5.488344, -0.000402, 45.106906], [2.664672, 2.839774, 28.392783], [2.667724, 2.837, 36.756278], [2.66458, 2.834825, 45.071635], [2.695255, 5.503237, 26.31759], [2.687936, 5.511047, 34.664277], [2.684879, 5.500991, 43.003211], [5.47388, 2.676391, 26.303837], [5.484512, 2.674047, 34.664277], [5.474621, 2.661315, 43.005347], [2.628739, 0.168916, 22.034777], [2.649352, 0.165087, 30.485508], [2.647512, 0.162953, 38.84828], [2.620258, 0.172608, 47.151072], [5.525832, 3.00486, 30.485316], [5.524936, 2.999953, 38.84828], [-0.141577, 3.026347, 47.162958]]}}, "run_times": ["r²SCAN relaxation of a strained layer in the DFT code, 4 runs (20 atoms): 54 to 168 s each on 16 vCPUs (Intel Xeon).", "r²SCAN bands and permittivity of a strained layer in the DFT code, 2 runs (20 atoms): 132 to 159 s each on 16 vCPUs (Intel Xeon).", "r²SCAN, HSE06, dielectric-dependent hybrid and spin–orbit levels of a strained layer in the DFT code, 2 runs (20 atoms): 78 to 359 s each on 16 vCPUs (AMD EPYC, Intel Xeon).", "r²SCAN relaxation of the superlattice (120 atoms): 199 s on 16 vCPUs (AMD EPYC)."]}